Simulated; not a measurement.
{"formula": "CdGeP2", "space_group": "I-42d", "property": "Seebeck coefficient against doping and temperature", "of": {"carriers": "electrons"}, "method": {"name": "Boltzmann equation at a constant relaxation time, on r²SCAN's bands with spin–orbit coupling", "program": "The DFT code and BoltzTraP2 26.3.1", "known_error": "In our only tests with gaps over 1 eV in r²SCAN, on three oxides and TiCoSb, whose gaps reach 2.2 eV, it fell short of all 14 measured coefficients, typically by a third."}, "notes": ["BoltzTraP2 interpolated the bands from 184 k-points that symmetry leaves distinct, and misses further points near the edges by about 2 meV.", "Each mass is that of one parabolic band with as many electrons and the same conductivity or Seebeck coefficient.", "The values without an axis are for grains of all orientations side by side.", "While one sign of carrier conducts, the coefficient depends on how the relaxation time changes with energy, and not on its length. The second set of values has scattering in proportion to the density of states, which in doped crystals missed measurements by more, nearly always falling short, and sometimes had the wrong sign.", "Doping only moves the Fermi level in the static crystal's bands, which is crude at 10²¹ per cm³. Phonon drag and polarons are left out, and whether the crystal can be so doped or so heated isn't calculated.", "The remaining notes are on the crystal's structure and ground state.", "The gap in r²SCAN is typically 20 to 30% too narrow, by our tests."], "values": {"net_doping_per_cm3": [1e+18, 1e+19, 1e+20, 1e+21], "seebeck_coefficient_microvolt_per_K": {"300 K": [-214, -81, -99, -52], "600 K": [-366, -221, -176, -93], "900 K": [-543, -364, -242, -125]}, "seebeck_coefficient_with_scattering_by_density_of_states_microvolt_per_K": {"300 K": [-161, -29, 51, -2], "600 K": [-254, -83, 37, 8], "900 K": [-353, -166, -16, 24]}, "seebeck_coefficient_by_axis_microvolt_per_K": {"a": {"300 K": [-214, -82, -102, -51], "600 K": [-370, -226, -179, -92], "900 K": [-548, -369, -244, -125]}, "c": {"300 K": [-213, -80, -93, -55], "600 K": [-360, -213, -169, -96], "900 K": [-533, -355, -236, -126]}}, "conductivity_over_relaxation_time_1e18_per_ohm_m_s": {"300 K": [0.24, 2.0, 11, 75], "600 K": [0.18, 1.6, 10, 68], "900 K": [0.12, 1.1, 8.7, 60]}, "conductivity_over_relaxation_time_by_axis_1e18_per_ohm_m_s": {"a": {"300 K": [0.23, 1.9, 11, 76], "600 K": [0.18, 1.5, 10, 69], "900 K": [0.11, 1.1, 8.7, 60]}, "c": {"300 K": [0.26, 2.2, 12, 72], "600 K": [0.2, 1.7, 10, 67], "900 K": [0.12, 1.1, 8.7, 59]}}, "undoped_seebeck_coefficient_microvolt_per_K": {"900 K": -349}, "undoped_seebeck_coefficient_with_scattering_by_density_of_states_microvolt_per_K": {"900 K": -670}, "undoped_seebeck_coefficient_by_axis_microvolt_per_K": {"a": {"900 K": -362}, "c": {"900 K": -325}}, "undoped_conductivity_over_relaxation_time_1e18_per_ohm_m_s": {"900 K": 0.0019}, "undoped_conductivity_over_relaxation_time_by_axis_1e18_per_ohm_m_s": {"a": {"900 K": 0.0018}, "c": {"900 K": 0.002}}, "undoped_carriers_of_each_sign_per_cm3": {"900 K": 1.1e+16}, "fermi_level_above_the_conduction_band_bottom_eV": {"300 K": [0.01, 0.13, 0.29, 0.48], "600 K": [-0.06, 0.08, 0.25, 0.46], "900 K": [-0.21, -0.02, 0.18, 0.42]}, "conductivity_mass_in_electron_masses": {"300 K": [0.12, 0.14, 0.25, 0.38], "600 K": [0.15, 0.18, 0.27, 0.41], "900 K": [0.24, 0.26, 0.32, 0.47]}, "seebeck_mass_in_electron_masses": {"300 K": [0.11, 0.13, 0.77, 1.7], "600 K": [0.19, 0.27, 0.84, 1.7], "900 K": [0.49, 0.57, 0.98, 1.6]}, "highest_power_factor_over_relaxation_time_1e10_W_per_m_K2_s": {"300 K": 20, "600 K": 60, "900 K": 95}, "doping_at_that_power_factor_per_cm3": {"300 K": 8e+20, "600 K": 8e+20, "900 K": 8e+20}, "seebeck_coefficient_at_that_power_factor_microvolt_per_K": {"300 K": -57, "600 K": -103, "900 K": -136}, "with_a_coefficient_of_at_least_100_microvolt_per_K": {"highest_power_factor_over_relaxation_time_1e10_W_per_m_K2_s": {"300 K": 11}, "doping_at_that_power_factor_per_cm3": {"300 K": 9e+19}, "seebeck_coefficient_at_that_power_factor_microvolt_per_K": {"300 K": -100}}, "gap_of_these_bands_eV": 1.25}, "structure": {"cell": {"a": 5.76, "c": 10.828}, "sites": [["Cd", "4a", 0, 0, 0], ["Ge", "4b", 0, 0, 0.5], ["P", "8d", 0.2834, 0.25, 0.125]], "relaxed_in": "r²SCAN", "starting_structure": "a measured one from the Crystallography Open Database"}, "ground_state": {"method": "r²SCAN", "program": "dft", "energy_above_hull_meV_per_atom": 0, "magnetic_order": "none"}, "notes_on_the_results": {"notes": ["The bands have a gap of 1.25 eV, against a gap of 1.25 eV without spin–orbit coupling.", "Within 0.3 eV of their bottom, the conduction bands have minima at Γ (one valley) and at the zone-boundary point k = (0.5, 0.5, 0) (2 valleys, shared by 2 bands, 0.25 eV higher). Here k is in the reciprocal axes of the conventional cell. Valleys with a barrier of under 15 meV between them count as one.", "The undoped values hang on the gap, and the coefficient above all on the assumption that electrons and holes have the same relaxation time. At 900 K they hold only for a perfect crystal, since a real one's defects can outnumber so few carriers. At 300 and 600 K the gap is too wide for the sums to give them.", "The highest power factor is sought among the dopings of 10¹⁷ to 10²¹ per cm³ that give the coefficient the carriers' own sign, and leave the Fermi level within 0.5 eV of the gap. At 300 K its coefficient is under 100 μV/K in size, so the carriers' own conduction of heat would leave a poor thermoelectric."]}, "run_times": {"this_property": ["r²SCAN+SOC single point with band energies, 4 runs (8 atoms, 75 k-points): from 11 s (bands at 25 k-points) to 55 s (bands at 94 k-points) on 16 vCPUs (AMD EPYC), summing to 1.9 min.", "BoltzTraP2, band interpolation and Boltzmann transport (8 atoms, 16 bands, 184 irreducible k-points): 10 s on 4 vCPUs (Intel Xeon).", "BoltzTraP2, band interpolation and search for valleys (8 atoms, 16 bands, 184 irreducible k-points): 10 s on 4 vCPUs (Intel Xeon).", "Together these used 32 vCPU-minutes."]}}